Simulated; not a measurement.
{"formula": "Zr2VMn3", "space_group": "R-3m", "property": "magnetic ground state among collinear orders", "method": {"name": "r²SCAN", "program": "dft", "known_error": "On metals of V to Ni other than oxides and halides in our tests, it told rightly whether a magnet has a net moment or is an antiferromagnet in 82 of 96, made strong magnets' net moments 14% too large on average, and gave moments to 13 of 22 that have no magnetic order. Its competing phases and elements may have used one too. Put on one zero, their energies agreed within 0.13 meV per atom in nine of ten, but about one magnetic run in fifty ended in another state."}, "notes": ["The moments are spins alone, and a site's is that within a sphere whose radius is about 0.4 of its atom's shortest bond.", "Moments that are too large can reverse the polarisation's sign, as they do in iron.", "In our tests r²SCAN made most magnetic metals' net moments too large, a few by over half. A weak moment can be several times too large, and even a large one may not be real.", "r²SCAN's large moments on Mn made several metals' volumes over 5% too large in our tests."], "caution": "Some of these results are doubtful; see the notes after them.", "structure": {"cell": {"a": 5.32, "c": 12.245}, "sites": [["Zr", "6c", 0, 0, 0.3766], ["V", "3a", 0, 0, 0], ["Mn", "9d", 0.5, 0, 0.5]], "relaxed_in": "r²SCAN", "starting_structure": "a calculated one from the Alexandria database"}, "values": {"magnetic_order": "ferrimagnetic", "kind_of_order_is_decided_in_this_method": true, "net_moment_μB_per_formula_unit": 4.11, "magnetisation_T": 0.48, "site_moments_μB": {"Zr": -0.79, "V": -2.02, "Mn": 3.04}, "spin_polarisation_at_fermi_level_percent": -2, "list_of_orders": [{"order": "the ground state's order (spins opposed in all of the Mn–V pairs at 2.55 Å and none of the Mn–Mn pairs at 4.36 Å)", "energy_meV_per_magnetic_atom": 0}, {"order": "spins opposed in 5/6 of the Mn–V pairs at 2.55 Å and 1/3 of the Mn–Mn pairs at 4.36 Å", "energy_meV_per_magnetic_atom": 98}, {"order": "spins opposed in 2/3 of the Mn–V pairs at 2.55 Å and 1/3 of the Mn–Mn pairs at 4.36 Å (1.6 μB on V)", "energy_meV_per_magnetic_atom": 130}]}, "ground_state": {"method": "r²SCAN", "program": "dft", "energy_above_hull_meV_per_atom": 0}, "notes_on_the_results": {"notes": ["By their coarse meshes of k-points, the list's energies can be several meV off.", "The polarisation is averaged over about 0.1 eV, and is negative since it favours the minority spin.", "Spins are opposed in all of the Mn–V pairs at 2.55 Å and in none of the Mn–Mn pairs at 2.66 Å.", "This is the lowest state found from ten collinear starts. The list's distances and energies, per V or Mn atom, are from rougher runs with fewer k-points, on the structure relaxed from parallel spins. Some spins of a parallel start turned over by themselves, so there is no relaxed parallel state to compare with. The list leaves out further states, from +139 up."]}}